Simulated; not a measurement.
{"formula": "Co2Pd2AsP", "space_group": "P4mm", "property": "orbital make-up of the electronic states", "method": {"name": "r²SCAN, with Löwdin's projections of the states", "program": "our DFT code", "known_error": "In our tests on 61 crystals, our DFT code and VASP agreed within 0.05 eV on a centre and 1 point on a share nine times in ten, but another choice of orbitals often changes a share by 10 to 60% of itself, and typically moves a centre by 0.1 eV, or by 0.3 for an early metal's d and 0.7 for a metal's p."}, "notes": ["Our DFT code projects the states on free atoms' orbitals, made orthogonal by Löwdin's method, and our own script averages over energy, so counts and shares are approximate.", "A shell's centre is the mean energy of the middle 80% of its filled states, over all its element's atoms, and its marks are the means around their 10% and 90% points. Its count includes its share of the bonds, so a formally empty shell has one too.", "Energies are from the Fermi level, and states are counted down to −12 eV, or −17 for As 4s, As 4p and P 3p. A shell may have gaps between its marks, so its centre is a mean and needn't be a level. Weight in a distant band can pull a mark far out, and the centre too.", "Densities of states are of both spins, and are converged to about 5%, except beside narrow peaks and in dips. Those at the Fermi level are averaged over about 0.1 eV, so beside a steep edge they take in its tail.", "The rest of the states lies in shells that aren't named, such as most elements' outer s, or in no orbital, as between the atoms. Most metals' empty p shells aren't projected on, so their neighbours' counts and shares take in part of that weight."], "structure": {"cell": {"a": 3.626, "c": 5.969}, "sites": [["Co", "2c", 0.5, 0, 0], ["Pd", "1a", 0, 0, 0.3504], ["Pd", "1b", 0.5, 0.5, 0.5936], ["As", "1a", 0, 0, 0.7593], ["P", "1b", 0.5, 0.5, 0.2055]], "relaxed_in": "r²SCAN", "starting_structure": "a calculated one from the Open Quantum Materials Database"}, "values": {"filled_shells": {"Co 3d": {"electrons_per_atom": 8.0, "centre_eV": -2.29, "lower_mark_eV": -4.9, "upper_mark_eV": -1.0}, "Pd 4d": {"electrons_per_atom": 9.2, "centre_eV": -3.55, "lower_mark_eV": -5.8, "upper_mark_eV": -1.7}, "As 4s": {"electrons_per_atom": 1.6, "centre_eV": -12.73, "lower_mark_eV": -13.8, "upper_mark_eV": -6.7}, "As 4p": {"electrons_per_atom": 3.6, "centre_eV": -5.37, "lower_mark_eV": -7.3, "upper_mark_eV": -2.2}, "P 3p": {"electrons_per_atom": 3.5, "centre_eV": -5.85, "lower_mark_eV": -7.5, "upper_mark_eV": -2.6}}, "states_at_the_fermi_level_per_eV_per_atom": 0.21, "mean_states_per_eV_per_atom_in_ranges_from_the_fermi_level": {"−1.5 to 0 eV": 0.84, "−0.3 to 0 eV": 0.14, "0 to 0.3 eV": 0.34, "0 to 1.5 eV": 0.59}, "shares_at_the_fermi_level_percent": {"Co 3d": 41, "Pd 4d": 26, "As 4p": 13, "P 3p": 7, "As 4s": 4, "the rest": 9}, "states_at_the_fermi_level_per_eV_per_atom_of_its_element": {"Co 3d": 0.26, "Pd 4d": 0.17, "As 4s": 0.049, "As 4p": 0.16, "P 3p": 0.091}}, "ground_state": {"method": "r²SCAN", "program": "our DFT code", "energy_above_hull_meV_per_atom": 0, "magnetic_order": "none"}, "notes_on_the_results": {"notes": ["Within 1.5 eV of the Fermi level the density of states, per eV and atom and averaged over about 0.1 eV, is highest (1.76) at −1.35 eV. Within 1.5 eV of the Fermi level it is lowest (0.12) at −0.15 eV."]}, "run_times": {"this_property": ["Our DFT code, r²SCAN single point with density of states (6 atoms, 600 k-points, 3,564-point k-mesh for the density of states): 55 s on 4 vCPUs (AMD EPYC)."]}}